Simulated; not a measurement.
{"title": "On fluorinated rutile SnO₂(110), with 9.3 F per nm², one Sn atom takes 3 I in exchange for the surface's halide", "sort": "ligand exchange", "process": "A model of a step in thermal atomic layer etching. Materials and reagents are varied systematically, so this pair needn't be a known or workable etch.", "surface": "fluorinated rutile SnO₂(110), with 9.3 F per nm². The reacting atom is one of the top Sn atoms, chosen for its bonds to F. It starts with 5 O and 1 F as neighbours, of which 1 F is terminal.", "notation": "Each energy is that of its equation's right side less the left, so it's negative where energy is released. What isn't in square brackets is a gas.", "series": [{"series": "On fluorides and fluorinated surfaces, a metal atom takes 3 I in exchange for the surface's halide", "what_changes": "the surface", "here": "fluorinated rutile SnO₂(110), with 9.3 F per nm²"}, {"series": "On fluorinated rutile SnO₂(110), with 9.3 F per nm², one Sn atom takes 3 of an anionic ligand in exchange for the surface's halide", "what_changes": "the ligand", "here": "I"}, {"series": "On fluorinated rutile SnO₂(110), with 9.3 F per nm², one Sn atom takes one I after another", "what_changes": "their number", "here": 3}], "method": {"slab": "The slab was cut from the bulk crystal, with 4 trilayers, of which the lowest 2 are held. Some of the top layer's O were each exchanged for two F, at places that were sought with the learned potential PET-MAD and ranked in r²SCAN+rVV10. Its back has the same ending, which is held too. For this record DFT relaxed all but the 78 held atoms of the slab's 156 (Sn₄₈O₈₄F₂₄), in a periodic cell of 11.71 by 11.71 Å at 70° (1.29 nm²) that is 35 Å high.", "dft": "Plane-wave PAW DFT in our DFT code, with a cutoff of 570 eV (around which the plane waves fade out), the Γ point alone, Gaussian smearing of 0.02 eV and a dipole correction. Each gas is one molecule in a box, at the same cutoff. Structures were converged on r²SCAN+rVV10's own forces, to 0.03 eV/Å unless a doubt says otherwise, by our optimiser, in which a learned potential only chooses the next point. Each energy is then a single point with a search for lower electronic states, magnetic ones included. The values in HSE06-D3(BJ), rev-vdW-DF2, RPBE and ωB97M-V are such single points on r²SCAN+rVV10's structures, and not those methods' own minima or saddles. RPBE has no dispersion term, so can put a state that dispersion binds, as it does a large adsorbed molecule, far too high.", "search": "Each changed surface was searched with the potential PET-MAD-S 1.6, learned from r²SCAN without spin, with D3(BJ) added, in 768 relaxations from random starts, short hot dynamics, ligands placed anew and hops of anions. Only forms in which every ligand is whole and bonded to the reacting atom, and no other metal atom has moved by over 1.6 Å, were counted. Those counts include a deeper search, from new starts and with more moves of anions, for the surface without its Sn atom and 4 F. The vacancy was also searched without the limit on moves, which gained 0.1 eV at most. Molecules' shapes and spins were searched with the learned potential OrbMol-v2. DFT relaxed the lowest one or few of each, and its own lowest is given. A lower form may exist."}, "known_errors": ["This sort missed our check against the temperatures at which chlorosilanes and TiCl₄ begin to etch fluoride powders, which tests only an order. Over 17 cases, the energy of an atom's whole removal from one flat face in r²SCAN+rVV10 put 28 of 38 like pairs (74%) in the measured order, where the mark was 75% and chance gives 50%. Those cases rest on seven slabs, and no other ligand or sort of surface was tested.", "A search with twice the effort and another seed led DFT to a form of one of the changed surfaces over 0.1 eV lower in 11 of 46 repeated cases (by up to 1.33 eV). Those repeats were made without any deeper search. On halides, slabs with 1.5 to 2.1 times the atoms changed 12 cases' energies by 0.076 eV on average (2.1% of their mean size), and by at most 0.22. VASP, on the same structures and where it found the same total moments, changed 26 cases' energies by 0.035 eV on average (1.3% of their mean size), and by at most 0.18. A finer k-mesh changed 24 cases' energies by 0.007 eV on average (0.2% of their mean size), and by at most 0.08.", "With two or more ligands on the atom, one search alone can miss a far lower form. ", "Molecules and crystals passed our check of the changes between like cases, against measured or tabulated enthalpies, which include the vibrations that these energies lack. r²SCAN+rVV10's mean errors, with their shares of the enthalpies' mean size, were 0.17 eV (5%) for 19 sublimations of halides, 0.10 eV (9%) for 13 gaseous dimers and adducts, 0.31 eV (33%) for 9 gas reactions that each exchange two to four F for Cl (half of it from InF₃ alone) and 0.33 eV (35%) for 4 reactions that form gaseous acetylacetonates. In the first two groups its values mostly lie above the enthalpies. On r²SCAN+rVV10's structures the four shares were 4, 8, 50 and 52% in HSE06-D3(BJ); 11, 10, 39 and 46% in rev-vdW-DF2; 43, 42, 41 and 53% in RPBE; 4, 5, 35 and 24% in ωB97M-V.", "Energies are electronic ones, extrapolated to no smearing, with no zero-point, thermal or entropy terms and no spin–orbit coupling. They hold for this slab and coverage, and the slab's size wasn't varied for this case.", "These are differences between minima. No barrier was calculated, nor any decomposition of the ligands, and each gas is the one written molecule, though some would condense or form larger ones."], "doubts": ["Binding on this face changes with the number of layers. On the bare slab, split water is bound about 0.1 eV (6%) more weakly than with five or six."], "values": [{"quantity": "energy for the atom to leave as its plain halide", "definition": "[the starting surface] → [the surface without its Sn atom and 4 F] + SnF₄", "eV": {"r²SCAN+rVV10": 5.96, "HSE06-D3(BJ)": 5.73, "rev-vdW-DF2": 4.69, "RPBE": 2.67, "ωB97M-V": 5.98}, "agreement": "The 4 methods with dispersion agree on the sign, and span 1.29 eV, or 22% of r²SCAN+rVV10's value. RPBE, without dispersion, has the same sign as r²SCAN+rVV10."}, {"quantity": "energy of the whole removal from this site", "definition": "[the starting surface] + 3 HI → [the surface without its Sn atom and 4 F] + SnFI₃ + 3 HF", "eV": {"r²SCAN+rVV10": 3.99, "HSE06-D3(BJ)": 3.36, "rev-vdW-DF2": 2.7, "RPBE": 0.77, "ωB97M-V": 3.98}, "agreement": "The 4 methods with dispersion agree on the sign, and span 1.29 eV, or 32% of r²SCAN+rVV10's value. RPBE, without dispersion, has the same sign as r²SCAN+rVV10."}, {"quantity": "energy of the whole removal from this site by that reagent", "definition": "[the starting surface] + 3 SiI₄ → [the surface without its Sn atom and 4 F] + SnFI₃ + 3 SiFI₃", "eV": {"r²SCAN+rVV10": 2.27, "HSE06-D3(BJ)": 2.24, "rev-vdW-DF2": 1.2, "RPBE": -0.68, "ωB97M-V": 2.26}, "agreement": "The 4 methods with dispersion agree on the sign, and span 1.07 eV, or 47% of r²SCAN+rVV10's value. RPBE, without dispersion, has the opposite sign to r²SCAN+rVV10."}], "notes": ["In 144 relaxations, from the site as it was prepared, the potential found no minimum for the Sn atom with 2 I on it, or for a state on the way to it. Most often a ligand broke up or bonded to another atom than a metal's. So the values that need it aren't given.", "In 144 relaxations, from the site as it was prepared, the potential found no minimum for the Sn atom with 3 I on it, or for a state on the way to it. Most often a ligand broke up or bonded to another atom than a metal's. So the values that need it aren't given."], "states": {"about": "All of these are r²SCAN+rVV10's, unless a key names another method. An atom's number is its place in the cell, and a bonded neighbour is any atom within about 1.3 times the sum of the covalent radii. A slab's gap and edges are those of the whole thin slab at its k-points, surface states and underside included, so they aren't the material's own. Where a molecule has no bound empty level, its LUMO is a state of its box. The dipole is the whole cell's, and is positive where its positive end is on top. Numbers differ from state to state. Positions are those of the reacting atom, its ligands and their bonded neighbours, or of the atoms around a vacancy, with the vacuum along +z.", "each": [{"state": "the starting surface", "formula": "Sn₄₈O₈₄F₂₄", "bonded_neighbours_Å": {"Sn139": "F151 1.90, O109 2.09, O123 2.09, O131 2.09, O127 2.09, O121 2.09"}, "bonds_that_tie_it_to_the_surface_Å": {"Sn139": [2.09, 2.09, 2.09, 2.09, 2.09]}, "bader_charges_e": {"Sn139": 2.65}, "gap_eV": {"r²SCAN+rVV10": 2.17, "HSE06-D3(BJ)": 3.29}, "band_edges_from_the_vacuum_eV": {"r²SCAN+rVV10": {"highest_filled": -9.93, "lowest_empty": -7.76}, "HSE06-D3(BJ)": {"highest_filled": -10.93, "lowest_empty": -7.64}}, "dipole_e_Å": -0.01, "positions_Å": "O109 7.16 0.92 16.07; O121 9.24 0.74 18.04; O123 6.62 -1.09 18.04; O127 5.08 1.10 18.04; O131 7.70 2.94 18.04; Sn139 7.16 0.92 18.15; F151 7.16 0.92 20.05"}, {"state": "HI", "formula": "HI", "bonded_neighbours_Å": {"H1": "I2 1.61"}, "bader_charges_e": {"H1": -0.06, "I2": 0.06}}, {"state": "HF", "formula": "HF", "bonded_neighbours_Å": {"H1": "F2 0.92"}, "bader_charges_e": {"H1": 0.72, "F2": -0.72}}, {"state": "the surface without its Sn atom and 4 F", "formula": "Sn₄₇O₈₄F₂₀", "other_starts_relaxed_by_dft_lie_higher_by_eV": [0.21, 0.46], "bonded_neighbours_Å": {"O109": "Sn85 1.97, Sn90 1.98", "O121": "Sn135 1.94, Sn143 1.95", "O131": "Sn136 1.94, Sn143 1.95", "O123": "Sn139 1.95, Sn133 1.95", "O127": "Sn139 1.95, Sn134 1.95", "Sn139": "O123 1.95, O127 1.95, O110 2.01, O126 2.16, O129 2.16", "Sn143": "O131 1.95, O121 1.95, O111 2.01, O122 2.11, O132 2.11", "Sn133": "O123 1.95, O128 2.04, O117 2.05, O115 2.06, F144 2.09, F149 2.15"}, "gap_eV": {"r²SCAN+rVV10": 1.68, "HSE06-D3(BJ)": 2.74}, "dipole_e_Å": 1.01, "positions_Å": "O109 7.17 0.92 16.01; O121 9.44 0.78 18.42; O123 6.51 -1.29 18.44; O127 4.86 1.07 18.44; O131 7.81 3.11 18.42; Sn133 7.75 -2.73 18.02; Sn139 4.66 -0.83 18.03; Sn143 9.67 2.67 18.02"}, {"state": "SnFI₃", "formula": "SnI₃F", "bonded_neighbours_Å": {"Sn1": "F2 1.91, I5 2.66, I3 2.66, I4 2.66"}, "bader_charges_e": {"Sn1": 1.65, "F2": -0.71, "I3": -0.31, "I4": -0.31, "I5": -0.31}, "homo_lumo_gap_eV": {"r²SCAN+rVV10": 3.12, "HSE06-D3(BJ)": 3.8}, "positions_Å": "Sn1 7.85 7.99 7.89; F2 6.55 8.95 8.93; I3 9.01 9.82 6.35; I4 6.46 6.19 6.51; I5 9.51 6.90 9.66"}, {"state": "SnF₄", "formula": "SnF₄", "bonded_neighbours_Å": {"Sn1": "F5 1.88, F4 1.88, F2 1.88, F3 1.88"}, "bader_charges_e": {"Sn1": 2.72, "F5": -0.68}}, {"state": "SiI₄", "formula": "SiI₄", "bonded_neighbours_Å": {"Si1": "I5 2.44, I3 2.44, I2 2.44, I4 2.44"}, "bader_charges_e": {"Si1": 2.04, "I5": -0.51}}, {"state": "SiFI₃", "formula": "SiI₃F", "bonded_neighbours_Å": {"Si1": "F2 1.58, I5 2.42, I3 2.42, I4 2.42"}, "bader_charges_e": {"Si1": 2.5, "F2": -0.87, "I5": -0.54}}]}, "run_times": ["r²SCAN+rVV10 relaxation in our DFT code, with the learned potential PET-MAD choosing the steps, 6 runs (151 to 156 atoms): 72 to 251 s each on 16 vCPUs (AMD EPYC, Intel Xeon).", "r²SCAN+rVV10 single point in our DFT code, with a search for lower electronic states, 6 runs (151 to 156 atoms): 98 to 173 s each on 16 vCPUs (AMD EPYC).", "search for low forms with the learned potential PET-MAD and D3(BJ), 6 runs (151 to 156 atoms): 526 to 5,797 s each on 16 vCPUs (AMD EPYC, Intel Xeon).", "search for low forms with the learned potential PET-MAD and D3(BJ) (156 atoms): 2,001 s on 32 vCPUs (Intel Xeon).", "rev-vdW-DF2 single point in our DFT code, with a search for lower electronic states, 3 runs (151 to 156 atoms): 67 to 197 s each on 16 vCPUs (AMD EPYC, Intel Xeon).", "RPBE single point in our DFT code, with a search for lower electronic states, 3 runs (151 to 156 atoms): 55 to 121 s each on 16 vCPUs (AMD EPYC, Intel Xeon).", "HSE06-D3(BJ) single point in our DFT code, with a search for lower electronic states (156 atoms): 15 s on one H200.", "ωB97M-V single point in our DFT code, with a search for lower electronic states (156 atoms): 35 s on one H200.", "search for a molecule's low forms with the learned potential OrbMol-v2, 6 runs (2 to 5 atoms): 9 to 16 s each on 8 vCPUs (AMD EPYC).", "r²SCAN+rVV10 relaxation of a molecule in our DFT code, with the learned potential OrbMol-v2 choosing the steps, 6 runs (2 to 5 atoms): 12 to 27 s each on 16 vCPUs (AMD EPYC, Intel Xeon).", "r²SCAN+rVV10 single point of a molecule in our DFT code, with a search for lower electronic states, 6 runs (2 to 5 atoms): 32 to 159 s each on 8 vCPUs (AMD EPYC, Intel Xeon).", "rev-vdW-DF2 single point of a molecule in our DFT code, with a search for lower electronic states, 6 runs (2 to 5 atoms): 18 to 33 s each on 8 vCPUs (AMD EPYC, AMD EPYC 9755).", "RPBE single point of a molecule in our DFT code, with a search for lower electronic states, 6 runs (2 to 5 atoms): 9 to 19 s each on 8 vCPUs (AMD EPYC, AMD EPYC 9755).", "HSE06-D3(BJ) single point of a molecule in our DFT code, with a search for lower electronic states, 2 runs (2 atoms): 19 to 23 s each on 8 vCPUs (AMD EPYC).", "ωB97M-V single point of a molecule in our DFT code, with a search for lower electronic states, 2 runs (2 atoms): 66 to 90 s each on 8 vCPUs (AMD EPYC).", "HSE06-D3(BJ) single point in our DFT code, with a search for lower electronic states, 2 runs (151 atoms): 732 to 964 s each on 16 vCPUs (AMD EPYC, Intel Xeon).", "ωB97M-V single point in our DFT code, with a search for lower electronic states, 2 runs (151 atoms): 1,204 to 1,850 s each on 16 vCPUs (AMD EPYC, Intel Xeon).", "HSE06-D3(BJ) single point of a molecule in our DFT code, with a search for lower electronic states (5 atoms): 9 s on one H100.", "ωB97M-V single point of a molecule in our DFT code, with a search for lower electronic states (5 atoms): 13 s on one H100.", "HSE06-D3(BJ) single point of a molecule in our DFT code, with a search for lower electronic states, 3 runs (5 atoms): 10 to 17 s each on one H200.", "ωB97M-V single point of a molecule in our DFT code, with a search for lower electronic states, 3 runs (5 atoms): 13 to 20 s each on one H200."]}